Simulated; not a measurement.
{"property": "capture of carriers at a defect's level", "host": "4H-SiC", "formula": "SiC", "space_group": "P6_3mc", "defect": "P on a site of C next to a vacancy of C", "symbol": "P_C–v_C", "level": "(+1/0)", "lies_on": "the hexagonal site of C and the quasi-cubic site of C", "series": ["Capture at the levels of P_C–v_C in 4H-SiC", "Capture at the (+1/0) level of P_C in 4H-SiC, alone and with a neighbouring defect", "Capture at the (+1/0) level of v_C in 4H-SiC, alone and with a neighbouring defect"], "method": "Every value is calculated by DFT, and not measured, in our plane-wave PAW DFT code. Each is under its method's name: the screened hybrid HSE06; DD-r²SCAN, which is r²SCAN with a share of 1/ε∞ = 0.151 of unscreened exact exchange; the middle-range hybrid HISS; or plain r²SCAN, whose gap is too narrow. The cell has 160 sites, on r²SCAN's lattice, with a shifted 2×2×2 k-mesh and smooth cutoffs centred on 390 eV (HSE06, DD-r²SCAN, HISS and r²SCAN). Each charge's start came from a search of many sites, shapes and spins in r²SCAN and HSE06, on an earlier build. HSE06 relaxed those starts. To find two states that a downhill path joins, one charge's structure is then given the other charge and relaxed. Each method relaxed both states at those spins, and followed each along the line through the minima, with closed shells kept unpolarised. Lower electronic states were searched for at both minima's structures, and not at the other points. The points take a looser SCF tolerance than the default, which moved a test's energy by under 0.2 meV. Where the carrier leaves its orbital on the defect, the difference of the two curves is extended as a straight line. Levels have Kumagai and Oba's correction (Phys. Rev. B 89, 195205), and count from that method's own band edges. The ions beyond the cell are added, as a second vibration that a point charge displaces, to the relaxation energies, Huang–Rhys factors, light, barriers and cross-sections. Cross-sections follow Alkauskas, Yan and Van de Walle (Phys. Rev. B 90, 075202), on each method's anharmonic curves. All take HSE06's electron–phonon coupling with the bands within 26 meV of the edge, uncorrected for the cell's charge, and a point charge's Sommerfeld factor at HSE06's harmonic mean mass. That analysis is by our own code. There is no spin–orbit coupling, dispersion term, vibrational entropy or narrowing of the gap by vibrations.", "lab_check": {"result": "This kind missed most of the marks that were set before it was compared with measurements. Only its levels passed. The figures are HSE06's, mostly for Si, Ge and GaN, and no gate oxide or silicon nitride was checked.", "levels": "Passed in HSE06 and DD-r²SCAN, and missed in the other two. 55 of 57 were found, and missed by 0.13 eV on average (10% of the gap), and by up to 0.67. DD-r²SCAN's missed by 0.13, HISS's by 0.18 and r²SCAN's by 0.28. Differences within a host missed by 0.14 eV, which is 90% of their mean size, though those over 0.2 eV had the right sign in 93% of pairs. The only three in oxides (Ga₂O₃ and ZnO) were all about 0.4 eV too shallow (34 to 71% of their depth). HSE06's gaps of GaN and AlN are 8% too narrow, and the other hybrids' 5 to 16% too wide. Oxides' gaps may be further off.", "relaxation_energies": "Missed. 20 were too large by 0.17 eV on average (53% of the measured mean), as an offset and not a factor, and the other hybrids' were larger still. In GaN about 0.07 eV of that comes from how the measured ones are defined. Changes within a host were good to 28%, and those over 0.1 eV had the right sign in 96% of pairs. Ten phonon energies were 37% too low, largely as they leave out the ions beyond the cell.", "light": "Missed. All 16 energies were too low, by 0.45 eV on average (17%; DD-r²SCAN's missed by 12% and HISS's by 11%) and by up to 1.3 in ZnO, though changes over 0.2 eV within a host all had the right sign. Ten widths in GaN were within 11% on average, but their order was unreliable.", "cross_sections": "Missed badly. 30 of 44 got a value. The 16 that release under three times their relaxation energy were off by a median factor of 10, and by up to 10⁵. The other 14 were off by a median factor of about 6,000, and by up to 10¹⁰ or more, nearly all too low, as were all 7 at attractive centres.", "barriers": "Missed. The cross-sections' own had a value for only 11, which missed by 0.02 eV on average, or as much as their size. Of the 16 classical barriers on the curves, 8 were under 0.1 eV, and the rest were 0.12 to 2.3 eV. So a high barrier or a small cross-section here doesn't show that the real capture is slow."}, "known_error": "A random sample, of 69 levels of 25 defects, was repeated in HSE06 in a cell about twice as large, at one k-point. In gaps over 2 eV the levels moved by 0.3% of the gap on average, the relaxation energies by 1.5% of their mean and the barriers by 5% of theirs. In narrower gaps those were 1.3%, 7% and 27%, the last mostly in a few cases. Cross-sections typically moved under twofold, but at worst by over 10⁵ (in Ge). By the later, fuller set of those repeats, about one in nine distances between the minima, and one in seven Huang–Rhys factors, moved by 10% or more. Searching 26 crossings in all coordinates changed their barriers by about 20% of their mean, and lowered 5 by over 0.1 eV. In a small cell, VASP's HSE06 repeated 172 sums of the two relaxation energies to 0.3% of their mean in the wider gaps, and to 0.5% in the narrower. In one more it ended in another electronic state, and was 55% higher. A barrier that rests on an extended curve is rough. Searching 61 defects again, with three times the random moves, found a lower state at 7 of their 183 stable charges (4%).", "definitions": "Q is the mass-weighted distance along the straight line from the higher charge's minimum (x = 0) to the lower's (x = 1). A charge's relaxation energy is its energy at the other's structure above its own minimum. Its phonon energy is from the cell's curvature along Q about that minimum, and its Huang–Rhys factor counts the phonons in its relaxation. A barrier on the curves is the least classical energy at which the two states meet, with the carrier at its band's edge. Tunnelling or a crossing off the line can make a real activation energy far lower, and a repulsive centre's field adds to it. Marcus's is (released − λ)²/4λ, for the mean relaxation energy λ, where the two are within twofold. A capture is inverted if it releases more than the final charge's relaxation energy. Light's energies are vertical ones, between the level and that band's edge. They're given where they lie in the gap and both charges keep the carrier on the defect, and don't show that it glows. A width is at half height, for a Gaussian. It takes one vibration along the line for all those in the cell, and so is narrower than they would give wherever soft and stiff ones both take part. A cross-section is for direct capture by many phonons alone, into one final structure, and is the coefficient over √(3kT/m), with the density-of-states mass. It leaves out capture through excited or hydrogen-like states, other vibrations, Auger capture and light, so a real one can be far larger. The carrier is taken to be in its band, though many oxides trap holes by themselves. A host's atom between the sites, with an empty site beside it, has sometimes just swung aside by about 1 Å, with its bonds whole. A small v is a vacancy.", "notes_with_values_in_HSE06_unless_they_name_another_method": ["Some of these results are doubtful; see the notes after them."], "band_gap_eV": {"HSE06": 3.14, "DD-r²SCAN": 3.5, "HISS": 3.68, "r²SCAN": 2.61}, "level_above_valence_band_eV": {"HSE06": 2.29, "DD-r²SCAN": 2.36, "HISS": 2.66, "r²SCAN": 1.81}, "distance_between_the_minima_u½Å": {"HSE06": 2.02, "DD-r²SCAN": 2.17, "HISS": 2.02, "r²SCAN": 2.17}, "longest_move_of_an_atom_Å": {"HSE06": 0.25, "DD-r²SCAN": 0.28, "HISS": 0.24, "r²SCAN": 0.28}, "part_of_each_relaxation_energy_from_ions_beyond_the_cell_eV": 0.09, "states": [{"charge": 1, "net_spin_μB": 0, "structure_in_HSE06": "One P lies on a 4-fold site of C, with 4 Si at 2.15 to 2.25 Å. A 4-fold site of C is empty, 2.88 Å from the P. Of the host's other atoms, these have drawn together: Si–Si from 3.08 to 2.50 Å.", "relaxation_energy_eV": {"HSE06": 0.65, "DD-r²SCAN": 0.69, "HISS": 0.7, "r²SCAN": 0.65}, "phonon_energy_meV": {"HSE06": 36, "DD-r²SCAN": 35, "HISS": 38, "r²SCAN": 34}, "Huang_Rhys_factor": {"HSE06": 16.0, "DD-r²SCAN": 18.0, "HISS": 17.0, "r²SCAN": 17.0}}, {"charge": 0, "net_spin_μB": 1, "structure_in_HSE06": "One P lies on a 4-fold site of C, with 4 Si at 2.14 to 2.26 Å. A 4-fold site of C is empty, 2.89 Å from the P. Of the host's other atoms, these have drawn together: Si–Si from 3.08 to 2.38 Å.", "relaxation_energy_eV": {"HSE06": 0.52, "DD-r²SCAN": 0.56, "HISS": 0.57, "r²SCAN": 0.52}, "phonon_energy_meV": {"HSE06": 30, "DD-r²SCAN": 29, "HISS": 31, "r²SCAN": 28}, "Huang_Rhys_factor": {"HSE06": 15.0, "DD-r²SCAN": 17.0, "HISS": 16.0, "r²SCAN": 16.0}}], "electron_capture": {"reaction": "P_C–v_C(+1) + e⁻ → P_C–v_C(0)", "centre": "attractive", "energy_released_eV": {"HSE06": 0.85, "DD-r²SCAN": 1.14, "HISS": 1.02, "r²SCAN": 0.8}, "barrier_rests_on_an_extended_curve_in": "HSE06, DD-r²SCAN, HISS and r²SCAN", "barrier_on_the_curves_eV": {"HSE06": 0.08, "r²SCAN": 0.05}, "Marcus's_barrier_eV": {"HSE06": 0.03, "DD-r²SCAN": 0.11, "HISS": 0.06, "r²SCAN": 0.02}, "emitted_light_eV": {"HSE06": 0.34, "DD-r²SCAN": 0.58, "HISS": 0.45, "r²SCAN": 0.28}, "its_width_at_0_K_eV": {"DD-r²SCAN": 0.35, "HISS": 0.36}, "absorbed_light_that_frees_the_carrier_eV": {"HSE06": 1.5, "DD-r²SCAN": 1.84, "HISS": 1.73, "r²SCAN": 1.44}, "doubts_on_the_cross_section": "An attractive centre often captures much faster through its hydrogen-like states.", "direct_multiphonon_cross_section_at_300_K_cm²": {"HSE06": 8.7e-16, "DD-r²SCAN": 8.1e-17, "HISS": 3.4e-16, "r²SCAN": 1.6e-15}, "its_range_among_the_hybrids_in_decades": 1.0, "in_HSE06": {"coupling_eV_per_u½Å": 0.0075, "coupling_taken_at": "P_C–v_C(0)", "Sommerfeld_factor_at_300_K": 9.5, "coefficient_at_300_K_cm³_per_s": 1.7e-08, "cross_section_cm²": {"150 K": 1.3e-15, "450 K": 7.6e-16}, "its_activation_energy_near_300_K_eV": -0.01}}, "hole_capture": {"reaction": "P_C–v_C(0) + h⁺ → P_C–v_C(+1)", "centre": "neutral", "energy_released_eV": {"HSE06": 2.29, "DD-r²SCAN": 2.36, "HISS": 2.66, "r²SCAN": 1.81}, "barrier_rests_on_an_extended_curve_in": "HSE06 and r²SCAN", "Marcus's_barrier_eV": {"HSE06": 1.25, "DD-r²SCAN": 1.19, "HISS": 1.6, "r²SCAN": 0.65}, "emitted_light_eV": {"HSE06": 1.64, "DD-r²SCAN": 1.66, "HISS": 1.95, "r²SCAN": 1.17}, "its_width_at_0_K_eV": {"HSE06": 0.4, "DD-r²SCAN": 0.4, "HISS": 0.42, "r²SCAN": 0.39}, "absorbed_light_that_frees_the_carrier_eV": {"HSE06": 2.8, "DD-r²SCAN": 2.92, "HISS": 3.23, "r²SCAN": 2.33}, "doubts_on_the_cross_section": "In HSE06 the capture releases over three times its relaxation energy, where one vibration gives far too little, and other routes usually take over.", "direct_multiphonon_cross_section_at_300_K_cm²": {"HSE06": 3e-23, "DD-r²SCAN": 1.6e-23, "HISS": "under 1e-24", "r²SCAN": 8.2e-20}, "in_HSE06": {"coupling_eV_per_u½Å": 0.026, "coupling_taken_at": "P_C–v_C(+1)", "Sommerfeld_factor_at_300_K": 1.0, "coefficient_at_300_K_cm³_per_s": 2.7e-16, "cross_section_cm²": {"150 K": 3.7e-24, "450 K": 2.5e-22}, "its_activation_energy_near_300_K_eV": 0.12}}, "agreement_between_methods": {"the_level_lies": {"in the gap's upper half": "HSE06, DD-r²SCAN, HISS and r²SCAN"}, "the_lower_barrier_on_the_curves_is": {"the electron's": "HSE06, DD-r²SCAN, HISS and r²SCAN"}, "the_electron's_capture_is": {"inverted": "HSE06, DD-r²SCAN, HISS and r²SCAN"}, "the_hole's_capture_is": {"inverted": "HSE06, DD-r²SCAN, HISS and r²SCAN"}, "range_of_λ_among_the_hybrids_as_percent_of_its_mean": 9}, "atoms_in_HSE06": {"orbital_that_takes_the_carrier": "By Löwdin's projections at x = 0.5 and one k-point, which can make like atoms differ, it has 26% on Si2 (mostly p), 26% on Si3 (mostly p) and 6% on Si1 (mostly p), and 6% on the half of the atoms that is furthest from the defect.", "bonds_and_near_distances_that_change_most_Å_from_+1_to_0": ["Si2–Si1 3.127 → 2.847", "Si1–Si3 3.132 → 2.854", "Si2–Si3 2.818 → 2.986", "Si4–Si1 2.497 → 2.381", "Si1–C3 1.867 → 1.946", "Si1–C4 1.867 → 1.946", "Si8–C1 1.944 → 1.878", "Si9–C2 1.944 → 1.878", "Si2–C5 1.864 → 1.909"], "shortest_distances_between_a_vacancy's_neighbours_Å": ["Si–Si 2.50 → 2.38 (3.08 in the perfect crystal)", "Si–Si 2.82 → 2.99 (3.08 in the perfect crystal)", "Si–Si 3.13 → 2.85 (3.08 in the perfect crystal)", "Si–Si 3.13 → 2.85 (3.08 in the perfect crystal)", "Si–Si 3.22 → 3.19 (3.08 in the perfect crystal)", "Si–Si 3.22 → 3.20 (3.08 in the perfect crystal)"], "columns": "atom | place at x = 0, in Å from the defect's middle | move to x = 1, in Å | moments at x = 0 and 1, in μB | Bader charges likewise", "nearest_atoms": ["P1 | -0.73 -0.42 1.17 | 0.00 0.00 0.01 | 0.00 0.01 | -2.03 -2.04", "Si1 | -0.76 -0.44 -1.09 | 0.21 0.12 0.02 | 0.00 0.12 | 1.83 1.72", "Si2 | 0.89 2.14 -0.45 | -0.14 0.01 -0.03 | 0.00 0.20 | 2.09 1.93", "Si3 | 2.30 -0.30 -0.44 | -0.06 -0.13 -0.03 | 0.00 0.20 | 2.09 1.93", "Si4 | 0.54 0.32 -3.08 | 0.01 0.01 0.00 | 0.00 0.04 | 2.25 2.15", "Si5 | 0.95 0.55 2.10 | -0.01 0.00 -0.01 | 0.00 0.01 | 2.81 2.80", "Si6 | -2.50 0.53 2.03 | 0.01 0.00 0.00 | 0.00 0.00 | 2.79 2.79", "Si7 | -0.80 -2.43 2.03 | 0.01 0.01 0.00 | 0.00 0.00 | 2.79 2.79", "C1 | -0.74 2.99 -1.15 | -0.06 0.10 -0.01 | 0.00 0.06 | -2.76 -2.83", "C2 | 2.23 -2.14 -1.15 | 0.05 -0.10 -0.01 | 0.00 0.06 | -2.76 -2.83", "C3 | -0.82 -2.30 -1.25 | 0.05 0.06 0.01 | 0.00 0.03 | -2.85 -2.82", "C4 | -2.40 0.44 -1.25 | 0.07 0.01 0.01 | 0.00 0.03 | -2.85 -2.82", "C5 | 2.32 3.11 -1.15 | -0.05 -0.03 0.01 | 0.00 0.01 | -2.86 -2.85", "Si8 | -0.79 4.83 -0.53 | -0.02 0.03 0.00 | 0.00 0.02 | 2.82 2.85", "Si9 | 3.80 -3.10 -0.53 | 0.01 -0.03 0.00 | 0.00 0.02 | 2.82 2.85"]}, "curves_in_HSE06": {"columns": "x | Q in u½Å | the cell's energy in eV above its own minimum, of P_C–v_C(+1) | of P_C–v_C(0). Brackets mark a point that the curve leaves out, as one charge's electrons are changing their state there or before it, and a dash one that wasn't obtained.", "points": ["-1.95 | -3.95 | 2.593 | –", "-1.44 | -2.90 | 1.399 | –", "-0.95 | -1.92 | 0.607 | –", "-0.48 | -0.97 | 0.151 | (0.889)", "0.00 | 0.00 | 0.000 | 0.428", "0.25 | 0.51 | 0.038 | 0.239", "0.50 | 1.01 | 0.148 | 0.106", "0.75 | 1.52 | 0.324 | 0.026", "1.00 | 2.02 | 0.557 | 0.000", "1.57 | 3.18 | 1.282 | 0.148", "2.14 | 4.32 | 2.249 | 0.630", "2.66 | 5.37 | (3.305) | 1.419", "3.24 | 6.54 | – | 2.640"]}, "host_crystal": {"primitive_cell_Å": ["3.0779 0.0000 0.0000", "-1.5390 2.6655 0.0000", "0.0000 0.0000 10.0772"], "supercell_matrix": [[0, 4, 0], [2, -1, -1], [-5, -2, 0]], "nearest_image_Å": 12.3, "means_over_directions_in_r²SCAN": {"optical_permittivity": 6.64, "static_permittivity": 10.0, "mean_longitudinal_optical_phonon_meV": 121}, "masses_of_one_band_and_valley_in_HSE06": {"electron": {"density_of_states": 0.35, "harmonic_mean": 0.34}, "hole": {"density_of_states": 1.6, "harmonic_mean": 0.68}}}, "notes_on_the_results": {"notes_with_values_in_HSE06_unless_they_name_another_method": ["P_C–v_C(0) is never the lowest charge (a negative U), by at least 0.04 eV: +1 and -1 are equal at 2.24 eV from the valence band's edge, though their lowest states and its own aren't all on one kind of site."]}, "run_times": ["HSE06 relaxation and search for lower electronic states in our DFT code, 3 runs (159 atoms): 22 to 36 s each on one H100.", "HSE06 in our DFT code: both charges' relaxations, the points of both curves, and the searches for lower electronic states (159 atoms): 183 s on one H100.", "HSE06 relaxation of the perfect supercell, and band edges in the primitive cell, in our DFT code (160 atoms): 12 s on one H200.", "HSE06 electron–phonon couplings with the band edges in our DFT code (159 atoms): 105 s on one H100.", "DD-r²SCAN in our DFT code: both charges' relaxations, the points of both curves, and the searches for lower electronic states (159 atoms): 311 s on one H100.", "DD-r²SCAN relaxation of the perfect supercell, and band edges in the primitive cell, in our DFT code (160 atoms): 15 s on one H100.", "HISS in our DFT code: both charges' relaxations, the points of both curves, and the searches for lower electronic states (159 atoms): 266 s on one H100.", "HISS relaxation of the perfect supercell, and band edges in the primitive cell, in our DFT code (160 atoms): 33 s on one H200.", "r²SCAN in our DFT code: both charges' relaxations, the points of both curves, and the searches for lower electronic states (159 atoms): 1,041 s on 32 vCPUs (AMD EPYC 9755).", "r²SCAN relaxation of the perfect supercell, and band edges in the primitive cell, in our DFT code (160 atoms): 17 s on 32 vCPUs (AMD EPYC)."]}